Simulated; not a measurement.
{"material": "amorphous SiO₂/largely crystalline HfO₂ with an oxide layer of 75% Mg and 25% Pr", "family": "dipole layers between amorphous silica and largely crystalline hafnia", "design": {"dopant": "Mg", "codopant": "Pr", "share": 25}, "added_cations_1e14_per_cm2": {"Mg": 5.44, "Pr": 1.81}, "method": "Learned potentials made this structure. NEP89 quenched the two films, and PET-MAD relaxed them, and then, with every mass set to 25 u, melted the middle of the stack at 5000 K, held it at 3200 K for 4.5 ps, cooled it to 1400 K in 9 ps and then to 100 K, and relaxed it. r²SCAN in our DFT code at 500 eV (PAW, Γ point, dipole correction) then relaxed it for up to 12 steps, towards 0.12 eV/Å. Atoms tagged 0 stayed where the potentials put them, and those tagged 2 moved as one body. The undoped stacks' and crystalline oxides' values were calculated beforehand in our DFT code, with the same PAW files. A threshold shift is the vacuum step of a blank, which is the same stack with a layer of HfO₂, less this stack's. The learned potential is poor for open 4f shells, so it melted La in place of Pr, and only the DFT relaxation tells the two apart. There Pr is trivalent, with its 4f electrons held in the core, so their levels are left out of the gap.", "check_against_measurements": "This method missed its check: for six elements, differences between mean shifts were 0.32 V off, where 0.25 was allowed and predicting no change gives 0.44. That supports a large change's direction, and not its size. The other quantities are unchecked. No measured shift was compared for Pr.", "limits": "There is no silicon channel, gate metal or fixed charge, and the layer was put at the interface by hand. The potentials have no explicit long-range electrostatics. PET-MAD's energies favour large dipoles more than r²SCAN's do, so it probably exaggerates differences between layers. The slab's free faces can set its gap. The melt's height is fixed by an assumed volume for each oxide, which the added thickness mostly repeats.", "note": "This is one small glass. Its step scatters from glass to glass by 0.6 to 1.2 V, depending on the layer, so only the mean of many is a prediction. A state's shares are as our DFT code divides it among the atoms, and another division would give other shares.", "caution": "Some of these results are doubtful; see the notes after them.", "zero_of_the_shifts": "The blank only adds HfO₂ to HfO₂, which should shift nothing, yet its vacuum step lies 0.26 ± 0.05 V from that of the stack with no layer, for an unknown cause. So the zero of these shifts is unsure by about that much, and those from the blank were mostly more negative than the measured ones.", "threshold_shift_of_all_cells_V": {"mean": -0.412, "standard_error": 0.072, "cells": 128, "mean_from_the_stack_with_no_layer": -0.147}, "r2SCAN": {"vacuum_step_hafnia_less_silica_eV": -0.595, "slab_gap_eV": 4.375, "highest_filled_state_shares": {"Si": 0.0, "O": 0.95, "Hf": 0.04, "Mg": 0.01, "Pr": 0.01}, "lowest_empty_state_shares": {"Si": 0.01, "O": 0.41, "Hf": 0.58, "Mg": 0.01, "Pr": 0.0}, "threshold_shift_V": -0.672, "largest_force_left_eV_per_angstrom": 0.105, "dopants": {"Mg": {"effective_coordination_number": 4.06, "oxygen_bond_angstrom": 2.033, "share_of_its_oxygens_on_Si": 0.7, "share_of_its_oxygens_on_Hf": 0.35}, "Pr": {"effective_coordination_number": 5.98, "oxygen_bond_angstrom": 2.451, "share_of_its_oxygens_on_Si": 0.27, "share_of_its_oxygens_on_Hf": 0.73}}, "Si_O_Si_bridges": 43, "oxygens_on_one_Si": 11, "O_O_bonds": 0}, "structure_from_the_learned_potentials": {"cell_angstrom": [10.5, 10.5, 28.0], "elements": "Si O Si O O O O O O Si O O Si O O O Si O O O Si O O O Si O O O O O Si O Si Si Si Si Si Si O O O O O Si Si O O O Si O O Si O Si Si O O Si O Si O O O O Si O O O O O Si O O O O Hf O O O O Hf O O Hf O Hf Hf O O O O O Hf O Hf O Hf O Hf Hf Hf O Hf O Hf O Hf O Hf O O Hf O O Hf O Hf O O O O O O Hf Hf Hf Hf O O O O Hf O O O O O O O O O Hf O O Mg O O O Mg O Mg O Mg Pr O Mg O O Mg O Pr", "tags": "11010110011110111000000011111010111100011100100100101001100110111001000112222112122212121111211211121212221122211211221112111221122222221111221211111111111111111", "positions_angstrom": [[8.503, 2.784, 11.491], [9.607, 3.918, 10.9], [9.562, 9.841, 6.353], [5.308, 0.05, 11.944], [8.583, 8.67, 5.745], [1.209, 3.39, 12.27], [5.654, 3.66, 14.252], [3.155, 3.699, 7.908], [9.185, 4.072, 5.648], [2.162, 6.617, 10.696], [0.991, 9.713, 9.483], [10.366, 9.71, 11.863], [7.616, 7.981, 9.602], [2.905, 9.26, 7.64], [2.828, 7.907, 9.916], [5.696, 3.615, 9.59], [2.566, 9.353, 9.247], [1.441, 1.63, 7.344], [7.373, 2.01, 5.827], [2.531, 6.176, 7.358], [7.741, 3.559, 6.279], [5.068, 5.57, 7.638], [2.299, 7.861, 5.417], [6.284, 1.317, 8.099], [2.348, 2.568, 13.184], [1.256, 2.758, 9.625], [9.03, 8.72, 9.842], [7.637, 5.449, 14.527], [9.319, 1.585, 12.17], [8.574, 0.166, 7.37], [9.251, 0.054, 12.702], [7.752, 3.458, 7.935], [3.701, 0.11, 11.713], [6.772, 2.637, 8.988], [7.258, 3.895, 14.182], [4.316, 4.499, 14.639], [7.122, 0.737, 6.842], [2.515, 6.272, 5.74], [0.587, 4.054, 7.363], [3.182, 1.591, 12.205], [0.864, 4.434, 18.312], [3.667, 5.657, 9.769], [2.121, 0.061, 5.439], [1.067, 1.28, 5.775], [6.346, 9.302, 12.013], [4.037, 5.784, 5.263], [10.129, 0.573, 5.44], [0.521, 7.397, 10.707], [3.575, 5.255, 8.192], [0.416, 9.106, 6.864], [7.671, 3.597, 12.606], [7.108, 8.424, 6.444], [7.641, 6.437, 10.155], [5.492, 5.781, 6.077], [1.964, 9.177, 6.314], [6.489, 8.77, 10.457], [3.008, 9.462, 12.611], [1.657, 3.068, 8.08], [7.347, 8.009, 8.003], [0.752, 3.758, 10.763], [5.828, 8.111, 12.968], [6.373, 9.893, 6.284], [2.55, 6.529, 12.268], [1.232, 5.231, 10.372], [0.002, 8.912, 10.465], [0.985, 2.749, 5.066], [1.237, 5.369, 5.192], [7.727, 2.16, 10.236], [6.233, 7.219, 5.811], [6.572, 4.59, 5.751], [0.334, 4.105, 5.763], [7.779, 9.899, 12.523], [5.693, 6.751, 17.15], [2.301, 8.15, 21.114], [0.538, 3.217, 22.929], [4.05, 7.037, 21.401], [5.796, 5.63, 20.915], [0.453, 1.504, 19.214], [4.1, 1.531, 19.306], [7.554, 0.41, 22.866], [5.781, 0.06, 18.762], [4.046, 3.221, 22.927], [0.545, 0.408, 22.872], [4.044, 1.786, 21.402], [0.362, 4.901, 15.183], [0.55, 7.034, 21.407], [9.548, 5.346, 18.782], [7.542, 3.22, 22.925], [6.149, 3.878, 17.824], [7.929, 2.905, 15.262], [1.896, 9.643, 16.959], [9.405, 6.55, 17.212], [9.293, 4.369, 22.502], [9.067, 1.07, 16.969], [5.632, 5.54, 18.785], [2.289, 0.373, 20.917], [9.314, 0.13, 18.826], [2.367, 6.979, 17.323], [7.541, 2.464, 17.238], [2.292, 4.369, 22.502], [2.183, 0.342, 18.712], [5.794, 2.901, 21.107], [0.592, 8.117, 17.518], [4.043, 5.66, 22.868], [0.54, 1.783, 21.4], [4.056, 8.469, 22.929], [7.501, 7.948, 17.581], [0.559, 6.808, 19.28], [5.795, 4.37, 22.496], [7.55, 8.469, 22.927], [5.801, 8.153, 21.106], [4.078, 8.22, 17.084], [8.926, 3.762, 17.836], [9.293, 5.629, 20.922], [2.348, 5.659, 18.835], [10.009, 6.216, 13.047], [9.303, 9.622, 22.498], [9.304, 8.151, 21.114], [3.098, 3.971, 13.631], [2.447, 1.834, 17.306], [7.502, 9.394, 19.11], [0.555, 8.466, 22.934], [3.869, 4.33, 18.87], [4.23, 2.775, 17.612], [9.541, 6.42, 14.968], [7.546, 1.785, 21.396], [5.803, 9.619, 22.497], [7.543, 6.462, 19.137], [9.251, 9.094, 17.398], [5.798, 0.377, 20.915], [7.541, 5.662, 22.874], [7.55, 7.036, 21.402], [4.047, 0.41, 22.871], [2.291, 2.897, 21.117], [9.299, 0.376, 20.911], [2.286, 5.625, 20.919], [3.419, 10.438, 10.1], [5.718, 1.406, 17.182], [4.097, 6.857, 19.286], [3.925, 9.597, 18.615], [0.544, 5.658, 22.879], [2.302, 9.619, 22.503], [7.553, 1.5, 19.181], [9.292, 2.904, 21.109], [8.806, 9.776, 15.646], [0.28, 8.015, 15.405], [9.758, 0.001, 14.21], [5.958, 9.229, 17.152], [6.347, 7.007, 14.592], [1.681, 1.81, 14.413], [3.871, 7.692, 13.345], [4.582, 6.056, 14.376], [9.462, 6.071, 11.195], [0.452, 2.92, 16.501], [0.579, 9.493, 19.058], [1.32, 5.314, 13.399], [7.867, 7.964, 15.478], [3.799, 4.05, 16.094], [5.814, 5.468, 9.814], [3.708, 8.563, 15.199], [1.703, 9.832, 14.608]]}, "structure_after_r2SCAN": {"cell_angstrom": [10.5, 10.5, 28.0], "elements": "Si O Si O O O O O O Si O O Si O O O Si O O O Si O O O Si O O O O O Si O Si Si Si Si Si Si O O O O O Si Si O O O Si O O Si O Si Si O O Si O Si O O O O Si O O O O O Si O O O O Hf O O O O Hf O O Hf O Hf Hf O O O O O Hf O Hf O Hf O Hf Hf Hf O Hf O Hf O Hf O Hf O O Hf O O Hf O Hf O O O O O O Hf Hf Hf Hf O O O O Hf O O O O O O O O O Hf O O Mg O O O Mg O Mg O Mg Pr O Mg O O Mg O Pr", "tags": "11010110011110111000000011111010111100011100100100101001100110111001000112222112122212121111211211121212221122211211221112111221122222221111221211111111111111111", "positions_angstrom": [[8.57, 2.745, 11.362], [9.632, 3.901, 10.754], [9.562, 9.841, 6.353], [5.403, 0.11, 11.911], [8.583, 8.67, 5.745], [1.199, 3.362, 12.203], [5.699, 3.591, 14.078], [3.155, 3.699, 7.908], [9.185, 4.072, 5.648], [2.218, 6.604, 10.622], [1.074, 9.745, 9.484], [10.43, 9.626, 11.828], [7.665, 8.005, 9.582], [2.905, 9.26, 7.64], [2.911, 7.918, 9.898], [5.718, 3.618, 9.6], [2.642, 9.364, 9.242], [1.441, 1.63, 7.344], [7.373, 2.01, 5.827], [2.531, 6.176, 7.358], [7.741, 3.559, 6.279], [5.068, 5.57, 7.638], [2.299, 7.861, 5.417], [6.284, 1.317, 8.099], [2.394, 2.548, 13.043], [1.279, 2.71, 9.607], [9.106, 8.707, 9.758], [7.669, 5.392, 14.35], [9.443, 1.558, 11.993], [8.574, 0.166, 7.37], [9.35, 0.063, 12.61], [7.752, 3.458, 7.935], [3.806, 0.142, 11.613], [6.768, 2.63, 8.976], [7.301, 3.841, 14.01], [4.376, 4.465, 14.44], [7.122, 0.737, 6.842], [2.515, 6.272, 5.74], [0.587, 4.054, 7.363], [3.243, 1.62, 12.039], [0.891, 4.35, 18.014], [3.684, 5.664, 9.762], [2.121, 0.061, 5.439], [1.067, 1.28, 5.775], [6.426, 9.351, 11.971], [4.037, 5.784, 5.263], [10.129, 0.573, 5.44], [0.588, 7.367, 10.568], [3.575, 5.255, 8.192], [0.416, 9.106, 6.864], [7.717, 3.553, 12.445], [7.108, 8.424, 6.444], [7.66, 6.46, 10.129], [5.492, 5.781, 6.077], [1.964, 9.177, 6.314], [6.58, 8.855, 10.411], [3.095, 9.477, 12.465], [1.657, 3.068, 8.08], [7.347, 8.009, 8.003], [0.775, 3.749, 10.702], [5.895, 8.121, 12.859], [6.373, 9.893, 6.284], [2.568, 6.531, 12.199], [1.291, 5.2, 10.288], [0.073, 8.888, 10.396], [0.985, 2.749, 5.066], [1.237, 5.369, 5.192], [7.761, 2.09, 10.154], [6.233, 7.219, 5.811], [6.572, 4.59, 5.751], [0.334, 4.105, 5.763], [7.862, 9.926, 12.506], [5.746, 6.656, 16.844], [2.327, 8.051, 20.823], [0.564, 3.118, 22.638], [4.076, 6.937, 21.11], [5.821, 5.531, 20.624], [0.471, 1.424, 18.921], [4.135, 1.441, 19.018], [7.58, 0.311, 22.575], [5.803, -0.025, 18.481], [4.072, 3.122, 22.637], [0.57, 0.309, 22.581], [4.069, 1.686, 21.112], [0.363, 4.827, 15.002], [0.576, 6.934, 21.117], [9.586, 5.256, 18.508], [7.568, 3.12, 22.634], [6.179, 3.794, 17.54], [8.011, 2.832, 15.038], [1.909, 9.588, 16.715], [9.433, 6.469, 16.955], [9.318, 4.27, 22.211], [9.099, 0.985, 16.718], [5.666, 5.45, 18.493], [2.314, 0.274, 20.626], [9.353, 0.038, 18.563], [2.384, 6.887, 17.037], [7.561, 2.373, 16.996], [2.318, 4.269, 22.212], [2.212, 0.27, 18.435], [5.82, 2.802, 20.816], [0.636, 8.041, 17.261], [4.068, 5.561, 22.578], [0.566, 1.684, 21.109], [4.082, 8.37, 22.638], [7.545, 7.873, 17.343], [0.6, 6.714, 18.997], [5.821, 4.271, 22.206], [7.575, 8.37, 22.636], [5.826, 8.054, 20.815], [4.116, 8.109, 16.875], [8.945, 3.664, 17.604], [9.319, 5.53, 20.631], [2.376, 5.552, 18.541], [10.069, 6.164, 12.852], [9.329, 9.522, 22.207], [9.329, 8.052, 20.823], [3.153, 3.946, 13.444], [2.465, 1.78, 17.048], [7.529, 9.305, 18.854], [0.58, 8.367, 22.644], [3.909, 4.237, 18.624], [4.254, 2.694, 17.343], [9.559, 6.363, 14.754], [7.571, 1.686, 21.105], [5.828, 9.519, 22.207], [7.57, 6.37, 18.861], [9.29, 9.004, 17.167], [5.823, 0.277, 20.624], [7.567, 5.563, 22.584], [7.576, 6.937, 21.111], [4.072, 0.311, 22.58], [2.317, 2.798, 20.826], [9.324, 0.277, 20.62], [2.312, 5.526, 20.628], [3.56, 10.453, 10.002], [5.738, 1.32, 16.898], [4.13, 6.776, 18.966], [3.947, 9.509, 18.365], [0.57, 5.559, 22.588], [2.327, 9.52, 22.212], [7.568, 1.407, 18.905], [9.318, 2.804, 20.818], [8.865, 9.701, 15.42], [0.302, 7.975, 15.15], [9.879, 0.072, 14.107], [5.986, 9.135, 16.901], [6.378, 6.954, 14.46], [1.759, 1.748, 14.258], [3.941, 7.671, 13.188], [4.663, 6.005, 14.139], [9.495, 6.04, 11.033], [0.43, 2.805, 16.272], [0.619, 9.402, 18.813], [1.377, 5.289, 13.303], [7.929, 7.908, 15.243], [3.831, 4.05, 15.893], [5.835, 5.472, 9.83], [3.723, 8.487, 15.006], [1.749, 9.78, 14.396]]}, "notes_on_the_results": {"known_limit": "Where our DFT code holds a lanthanide's 4f shell in the core, it uses pslibrary's PAW files with an added f projector. That projector was set by agreement with VASP, so a repeat in VASP isn't wholly independent. "}, "run_times": ["melt and quench of 2 cells with the learned potential PET-MAD, 64 runs (161 atoms): 2,188 to 4,863 s each on 4 vCPUs (AMD EPYC, Intel Xeon).", "r²SCAN relaxation in our DFT code, 128 runs (161 atoms): 121 to 919 s each on 16 vCPUs (AMD EPYC, Intel Xeon).", "HSE06 single point in our DFT code, 4 runs (161 atoms): 596 to 662 s each on 16 vCPUs (AMD EPYC)."]}